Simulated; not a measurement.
{"formula": "CaLa2Te3", "space_group": "P-3m1", "property": "optical response and colour of a metal", "method": {"name": "r²SCAN+rVV10", "program": "dft", "known_error": "In our tests on 21 metals, its reflectance near 633 nm missed the measured one by 4 percentage points in the median, but by 19 to 28 in copper, TiN and AuAl₂, and in an earlier test by 38 in VN."}, "notes": ["The spectrum is that of independent particles, without local fields or spin–orbit coupling. The free electrons' damping isn't calculated, but taken as 0.1 eV. The transitions between bands are smeared by 0.1 eV, and their lifetimes, which would smooth peaks and dips, are left out.", "A reflectance is a flat surface's at normal incidence, and the colour is that of its mirror reflection in daylight. They and ε are means over polarisations. The film is free-standing and has that mean ε, and the sunlight is AM1.5G. The sphere is far smaller than the wavelength, and a value for a range is a mean over photon energy. The dip is the lowest clear local minimum from 390 to 750 nm, and its place is only rough.", "r²SCAN+rVV10 misplaces the f levels of La, so the transitions from or to them are unreliable.", "The lowest plasmon is taken as the first energy at which ε₁ rises through zero with an ε₂ under 2, or under 5 if that zero is sharp. The strongest peak of energy loss can lie far higher."], "values": {"unscreened_plasma_energy_of_free_electrons_eV": 3.03, "least_unscreened_plasma_energy_over_polarisations_eV": 1.53, "polarisation_of_plasmon_and_onset": "across c", "lowest_plasmon_eV": 1.53, "interband_onset_eV": null, "width_of_clear_window_above_plasmon_eV": 0.0, "reflectance_percent": {"450 nm": 17, "550 nm": 15, "633 nm": 19, "650 nm": 19}, "permittivity_at_633_nm": {"ε1": 2.1, "ε2": 3.6}, "dip_in_reflectance": {"wavelength_nm": 520, "reflectance_percent": 14}, "interband_ε2": {"0.5 eV": 4.2, "0.75 eV": 16, "1 eV": 17, "1.25 eV": 5.5, "1.5 eV": 2.9, "2 eV": 3.4, "3 eV": 1.7, "5 eV": 8.5}, "colour_CIELAB": {"L*": 46, "a*": 6, "b*": -2, "C*": 7}, "sunlight_absorbed_by_an_opaque_piece_percent": 62, "daylight_through_a_10_nm_film_percent": 74, "width_of_hyperbolic_range_eV": 0.42, "absorption_of_a_small_sphere_in_water_um2_per_um3": {"400 to 700 nm": 12, "700 to 1350 nm": 21}, "mean_interband_ε2_from_800_to_2500_nm": 11}, "structure": {"cell": {"a": 4.535, "c": 11.176}, "sites": [["Ca", "1a", 0, 0, 0], ["La", "2d", "1/3", "2/3", 0.3387], ["Te", "1b", 0, 0, 0.5], ["Te", "2d", "1/3", "2/3", 0.8403]], "relaxed_in": "r²SCAN+rVV10", "starting_structure": "a calculated one from the Open Quantum Materials Database"}, "ground_state": {"method": "r²SCAN+rVV10", "program": "dft", "energy_above_hull_meV_per_atom": 16, "magnetic_order": "none"}, "notes_on_the_results": {"notes": ["The free electrons' plasma energy is 3.03 eV (3.5 across c and 1.5 along c). The plasmon is given for light polarised across c, where the crystal conducts best. With the transitions between bands, the lowest plasmon lies at 1.53 eV, where that polarisation's ε₁ rises through zero and ε₂, with the free electrons' part, is 2.3. With such a loss a zero counts only if its width is under a fifth of its energy, and this one's width is 0.30 eV. By axis, the lowest plasmons are: 1.53 eV across c and none under 8 eV (a zero at 0.30 eV is too damped) along c.", "Up to 8 eV, the mean ε₂ of the transitions between bands has local peaks of 30 at 0.9 eV, 10 at 5.2 eV and 8.6 at 6.4 eV. For light polarised across c, the ε₂ of the transitions between bands is already over 1 at 0.3 eV, the lowest energy that is looked at, so no onset is given. It is over 1 at the plasmon, so no clear window, in which it would stay under 1, opens there.", "At 633 nm, depending on the polarisation, it reflects 17% across c and 21% along c, a contrast of 4 points.", "Between 0.5 and 5 eV, a small sphere of it in water absorbs with its most prominent peak at 1.35 eV, where its cross-section for each volume is 37 μm² per μm³ and ε is −2.8 + 2.8i for the polarisation that absorbs most. The sphere's plasmon needs ε₁ near −3.5 and a small ε₂.", "From 0.36 eV to 0.78 eV the crystal is hyperbolic: ε₁ is negative for one polarisation and positive for another, and in both larger in size than ε₂. The loss matters least at 0.56 eV, where ε is −42 + 11i across c and 29 + 3.4i along c. Its lower end is set by the positive ε₁, and just beyond it ε is 7.4 + 7.8i along c. Its upper end is set by the positive ε₁, and just beyond it ε is 48 + 53i along c."]}, "run_times": {"this_property": ["r²SCAN+rVV10 single point with independent-particle optics (6 atoms, 400 k-points, 124 bands, k·p interpolation between the k-points): 82 s on 4 vCPUs (AMD EPYC)."]}}